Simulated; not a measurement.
{"material": "amorphous Ge₂₀Te₄₉Se₃₁", "family": "selector and phase-change alloys", "design": {"base": "Te", "second": "Ge", "second_percent": 20, "third": "Se", "third_percent": 31, "fourth": null, "fourth_percent": 0}, "nominal_atomic_percent": {"Ge": 20.0, "Se": 31.0, "Te": 49.0}, "method": "One cell of this glass, which learned potentials quenched from the melt and DFT then relaxed. One cell's values scatter about the glass's. The melts were cooled under a load, which was chosen to bring six trial glasses near their measured densities. So fast a quench leaves more disorder than a real glass has, and the composition may really crystallise or unmix. VASP then calculated the cells in r²SCAN+rVV10 at one k-point, without spin. A cell counts as relaxed if no force is over 0.15 eV/Å. A learned potential proposes how the ions follow a strain or a field, and directions in which it slides are pinned. That can leave one cell's modulus a fifth too high. The moduli are Voigt's averages, an upper bound. Neighbours are counted within 0.4 Å of the sum of their covalent radii but not across four-membered rings, and their means are over the atoms. The mean bond length averages each kind of bond's median. The formation energy is from the elements' crystals and molecules, whose runs had their own cutoff and k-meshes, with no correction. The electrons' responses are plain r²SCAN's. The spectrum is of independent electrons on a finer mesh, with the empty bands raised by HSE06's shift. Tauc's line is fitted where α is 100,000 to 400,000 per cm. The index is at 1550 nm, from that spectrum alone. The index leaves out the defects' absorption, below the Tauc gap or under 0.25 eV in r²SCAN. A nearly gapless cell's index can be a fifth from the others'.", "check_against_measurements": {"summary": "Against measurements on chalcogenide films and glasses, this method's mean error, and its root-mean-square error in a change, were: density 3% low and 4% (32 cases, and 1 with no value); Young's modulus 14% low and 20% (32 cases); index 7% high and 11% (18 cases); dielectric constant κ 4% high and 24% (8 cases, and 2 with no value); Tauc gap 22% low and 29% (27 cases). Over amorphous materials of all sorts, they were 1% high and 2% for 50 bond lengths, and 1% high and 13% for 53 coordination numbers. Between like materials the Tauc gap did no better than predicting no change. There were too few cases to judge dielectric constant κ. No formation energy or thermal conductivity was compared.", "properties": {"density": {"bar": "met", "least_change_taken_as_resolved": "10%"}, "Young's modulus": {"bar": "missed, with an error in a change of 20%, against a bar of 13% and 44% for predicting no change", "least_change_taken_as_resolved": "22%"}, "refractive index": {"bar": "missed, with an error in a change of 11%, against a bar of 3.5% and 22% for predicting no change", "least_change_taken_as_resolved": "13%"}, "mean bond length": {"bar": "missed, with an error in a change of 2.7% among films, against a bar of 2% and 22% for predicting no change", "least_change_taken_as_resolved": "4%"}, "mean coordination number": {"bar": "missed, with an error in a change of 13% (15% among films), against a bar of 10% and 69% for predicting no change", "least_change_taken_as_resolved": "17%"}}, "failed": {"Tauc gap, between like materials": "an error in a change of 29%, against a bar of 9% and 24% for predicting no change"}}, "atoms_in_the_cell": {"Ge": 20, "Se": 31, "Te": 49}, "density_g_per_cm3": 4.898, "youngs_modulus_gpa": 18.651, "mean_coordination": 2.44, "mean_bond_length_angstrom": 2.562, "formation_energy_ev_per_atom": -0.04, "bulk_modulus_gpa": 13.801, "shear_modulus_gpa": 7.316, "failures": [], "structure_from_the_learned_potential": {"cubic_cell_side_angstrom": 15.034, "positions_angstrom": {"Ge": [[2.13, 7.032, 10.954], [1.141, 7.91, 7.69], [13.045, 7.36, 14.912], [4.377, 4.286, 11.56], [11.084, 5.312, 12.437], [6.839, 5.094, 0.677], [11.075, 12.7, 10.234], [14.485, 13.715, 10.74], [9.127, 10.918, 7.538], [11.657, 9.137, 11.835], [1.448, 10.205, 4.972], [12.102, 14.328, 13.393], [13.769, 6.416, 10.055], [3.937, 2.893, 14.705], [0.367, 9.198, 1.768], [5.252, 0.917, 5.473], [8.317, 9.776, 4.265], [7.606, 5.449, 11.207], [9.339, 14.958, 0.232], [4.441, 6.004, 13.389]], "Se": [[1.706, 8.981, 9.72], [0.173, 6.121, 11.918], [0.254, 7.119, 0.59], [13.18, 12.405, 9.205], [8.131, 0.026, 13.208], [7.497, 11.365, 5.857], [8.551, 3.918, 7.412], [14.86, 9.55, 6.592], [3.098, 2.495, 12.5], [5.058, 2.379, 3.616], [14.896, 5.907, 8.0], [1.804, 8.411, 3.454], [7.633, 0.808, 5.738], [9.513, 11.03, 2.617], [9.453, 13.078, 8.528], [12.682, 5.123, 14.182], [2.885, 1.278, 1.071], [3.183, 5.125, 0.204], [6.289, 3.388, 10.586], [12.089, 4.75, 10.322], [3.46, 7.994, 12.658], [6.527, 6.803, 14.106], [13.892, 1.02, 10.623], [6.336, 2.924, 14.797], [13.348, 9.244, 13.485], [10.962, 14.796, 11.336], [10.917, 13.208, 0.038], [3.345, 5.395, 9.733], [6.42, 8.63, 3.435], [8.981, 5.328, 1.493], [10.405, 11.176, 11.919]], "Te": [[5.827, 14.585, 14.276], [13.461, 4.297, 3.179], [12.65, 1.762, 13.948], [12.723, 14.054, 5.887], [4.171, 13.684, 4.828], [5.171, 10.767, 2.776], [1.165, 13.277, 7.5], [9.194, 3.623, 12.385], [4.634, 14.488, 11.844], [7.636, 5.306, 4.08], [4.527, 1.775, 7.845], [1.046, 1.981, 9.743], [6.718, 0.134, 8.544], [11.962, 0.124, 3.452], [10.65, 2.126, 0.811], [6.249, 4.675, 6.566], [11.161, 0.748, 7.39], [11.306, 10.321, 6.233], [1.502, 10.465, 14.771], [2.476, 2.943, 3.991], [1.889, 13.162, 10.097], [6.792, 7.435, 7.98], [13.079, 10.079, 2.615], [3.392, 7.457, 6.383], [9.347, 9.469, 0.588], [5.2, 5.56, 2.628], [1.713, 14.965, 4.124], [9.777, 7.564, 12.633], [5.863, 12.073, 11.086], [9.074, 6.057, 8.817], [8.219, 9.434, 9.473], [0.918, 1.048, 7.163], [5.199, 10.371, 0.048], [14.18, 12.799, 13.166], [2.49, 4.071, 6.48], [7.974, 1.86, 3.27], [0.312, 12.235, 3.85], [3.731, 10.289, 6.233], [9.97, 8.071, 5.356], [7.843, 14.295, 2.224], [12.609, 8.67, 9.498], [1.041, 14.971, 14.694], [7.657, 11.243, 14.238], [2.801, 12.799, 0.308], [5.34, 12.763, 8.48], [12.47, 3.128, 7.04], [14.166, 1.546, 2.721], [11.265, 4.097, 4.739], [11.694, 7.703, 2.098]]}}, "structure_relaxed_by_dft": {"cubic_cell_side_angstrom": 15.099, "positions_angstrom": {"Ge": [[2.189, 7.079, 11.039], [1.187, 8.092, 7.845], [13.061, 7.453, 15.035], [4.417, 4.258, 11.529], [11.156, 5.364, 12.498], [6.811, 5.025, 0.697], [11.102, 12.751, 10.269], [14.559, 13.804, 10.689], [9.153, 11.114, 7.463], [11.699, 9.202, 11.881], [1.432, 10.329, 5.069], [12.181, 14.382, 13.468], [13.913, 6.488, 10.152], [4.034, 2.8, 14.682], [0.328, 9.23, 1.938], [5.309, 0.894, 5.408], [8.271, 9.954, 4.212], [7.69, 5.433, 11.209], [9.506, 14.89, 0.42], [4.535, 5.924, 13.388]], "Se": [[1.755, 9.098, 9.906], [0.229, 6.198, 12.036], [0.184, 7.159, 0.723], [13.205, 12.405, 9.257], [8.267, 14.948, 13.481], [7.588, 11.674, 5.752], [8.437, 3.908, 7.313], [14.957, 9.741, 6.784], [3.199, 2.414, 12.463], [5.789, 2.116, 3.432], [15.059, 6.039, 8.081], [1.733, 8.422, 3.659], [7.324, 0.566, 6.628], [9.483, 11.076, 2.467], [9.42, 13.187, 8.632], [12.693, 5.212, 14.306], [3.053, 1.099, 0.912], [3.254, 5.024, 0.135], [6.354, 3.395, 10.551], [12.25, 4.806, 10.429], [3.608, 7.963, 12.705], [6.647, 6.678, 14.108], [13.931, 1.039, 10.496], [6.431, 2.842, 14.858], [13.374, 9.308, 13.554], [11.052, 14.839, 11.406], [11.136, 13.19, 0.094], [3.29, 5.39, 9.759], [6.336, 8.787, 3.516], [8.925, 5.409, 1.646], [10.391, 11.205, 11.921]], "Te": [[5.916, 14.595, 14.492], [13.846, 4.18, 3.513], [12.621, 1.778, 13.983], [12.833, 14.262, 6.026], [4.115, 13.81, 4.803], [5.041, 10.846, 2.709], [1.149, 13.422, 7.512], [9.299, 3.634, 12.431], [4.862, 14.302, 12.012], [7.666, 5.383, 4.036], [3.984, 2.48, 7.298], [1.094, 2.003, 9.846], [6.143, 0.32, 8.952], [12.072, 0.069, 3.51], [10.699, 2.079, 0.888], [6.06, 4.642, 6.655], [10.978, 0.774, 7.344], [11.325, 10.434, 6.222], [1.419, 10.298, 14.888], [2.59, 2.795, 3.334], [1.941, 13.288, 10.102], [6.796, 7.458, 8.202], [13.106, 10.176, 2.73], [3.475, 7.748, 6.543], [9.31, 9.434, 0.499], [5.2, 5.601, 2.63], [1.637, 0.161, 3.996], [9.81, 7.596, 12.604], [6.15, 11.898, 11.116], [9.106, 5.954, 8.768], [8.145, 9.605, 9.382], [1.118, 1.137, 7.174], [5.089, 10.206, 0.041], [14.298, 12.897, 13.147], [2.399, 4.221, 5.777], [8.318, 1.756, 3.569], [0.318, 12.301, 3.876], [3.744, 10.493, 6.297], [9.88, 8.228, 5.345], [8.371, 14.238, 2.666], [12.704, 8.711, 9.563], [1.052, 14.871, 14.576], [7.513, 11.152, 14.25], [2.849, 12.629, 14.956], [5.152, 12.809, 8.683], [12.039, 3.293, 7.194], [14.266, 1.47, 2.66], [11.399, 4.106, 4.624], [11.677, 7.836, 2.105]]}}, "run_times": ["melt and quench on a learned NEP in LAMMPS, and an anneal on PET-MAD-S 1.6, 6 runs (100 atoms): 1,038 to 1,452 s each on 4 vCPUs (AMD EPYC).", "r²SCAN+rVV10 relaxation in VASP, 6 runs (100 atoms): 793 to 1,789 s each on 16 vCPUs (AMD EPYC, Intel Xeon).", "r²SCAN response to a field in VASP, 4 runs (100 atoms): 2,061 to 7,179 s each on 16 vCPUs (AMD EPYC, Intel Xeon).", "r²SCAN+rVV10 elastic constants in VASP, 6 runs (100 atoms): 898 to 1,636 s each on 16 vCPUs (AMD EPYC, Intel Xeon).", "HSE06 levels in VASP, 4 runs (100 atoms): 218 to 324 s each on 16 vCPUs (AMD EPYC).", "r²SCAN optical spectrum in VASP, 4 runs (100 atoms): 491 to 1,853 s each on 16 vCPUs (AMD EPYC).", "r²SCAN+rVV10 force constants in VASP, 3 runs (100 atoms): 580 to 1,165 s each on 16 vCPUs (AMD EPYC, Intel Xeon)."]}